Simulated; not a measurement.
{"formula": "Cu4AgAu7", "space_group": "P-1", "property": "orbital make-up of the electronic states", "method": {"name": "r²SCAN, with Löwdin's projections of the states", "program": "our DFT code", "known_error": "In our tests on 61 crystals, our DFT code and VASP agreed within 0.05 eV on a centre and 1 point on a share nine times in ten, but another choice of orbitals often changes a share by 10 to 60% of itself, and typically moves a centre by 0.1 eV, or by 0.3 for an early metal's d and 0.7 for a metal's p."}, "notes": ["Our DFT code projects the states on free atoms' orbitals, made orthogonal by Löwdin's method, and our own script averages over energy, so counts and shares are approximate.", "A shell's centre is the mean energy of the middle 80% of its filled states, over all its element's atoms, and its marks are the means around their 10% and 90% points. Its count includes its share of the bonds, so a formally empty shell has one too.", "Energies are from the Fermi level, and states are counted down to −12 eV. A shell may have gaps between its marks, so its centre is a mean and needn't be a level. Weight in a distant band can pull a mark far out, and the centre too.", "Densities of states are of both spins, and are converged to about 5%, except beside narrow peaks and in dips. Those at the Fermi level are averaged over about 0.1 eV, so beside a steep edge they take in its tail.", "These states are calculated without spin–orbit coupling, which would split Au 5d."], "caution": "Some of these results are doubtful; see the notes after them.", "values": {"filled_shells": {"Cu 3d": {"electrons_per_atom": 9.8, "centre_eV": -2.4, "lower_mark_eV": -4.1, "upper_mark_eV": -1.7}, "Ag 4d": {"electrons_per_atom": 9.9, "centre_eV": -4.81, "lower_mark_eV": -6.6, "upper_mark_eV": -2.9}, "Au 5d": {"electrons_per_atom": 9.8, "centre_eV": -4.6, "lower_mark_eV": -6.5, "upper_mark_eV": -2.3}}, "states_at_the_fermi_level_per_eV_per_atom": 0.26, "mean_states_per_eV_per_atom_in_ranges_from_the_fermi_level": {"−1.5 to 0 eV": 0.3, "−0.3 to 0 eV": 0.27, "0 to 0.3 eV": 0.26, "0 to 1.5 eV": 0.26}, "shares_at_the_fermi_level_percent": {"Au 5d": 17, "Cu 3d": 13, "Ag 4d": 2, "the rest": 69}, "states_at_the_fermi_level_per_eV_per_atom_of_its_element": {"Cu 3d": 0.099, "Ag 4d": 0.049, "Au 5d": 0.074}}, "structure": {"cell": {"a": 4.965, "b": 5.585, "c": 7.292, "alpha": 78.63, "beta": 71.9, "gamma": 89.75}, "sites": [["Cu", "2i", 0.1625, 0.4145, 0.3308], ["Cu", "2i", 0.3453, 0.8307, 0.6643], ["Ag", "1a", 0, 0, 0], ["Au", "1c", 0, 0.5, 0], ["Au", "2i", 0.1797, 0.9095, 0.3487], ["Au", "2i", 0.3171, 0.3375, 0.6534], ["Au", "2i", 0.4983, 0.7484, 0.9937]], "relaxed_in": "r²SCAN", "starting_structure": "a calculated one from the Alexandria database"}, "ground_state": {"method": "r²SCAN", "program": "our DFT code", "energy_above_hull_meV_per_atom": 38, "magnetic_order": "none"}, "notes_on_the_results": {"notes": ["Within 1.5 eV of the Fermi level the density of states, per eV and atom and averaged over about 0.1 eV, is highest (0.48) at the lower end of that range. Within 1.5 eV of the Fermi level it is lowest (0.24) at the upper end of that range.", "The rest of the states lies in shells that aren't named, such as most elements' outer s, or in no orbital, as between the atoms. At the Fermi level it is so large that the named shells are a poor description. Most metals' empty p shells aren't projected on, so their neighbours' counts and shares take in part of that weight."]}, "run_times": {"this_property": ["Our DFT code, r²SCAN single point with density of states (12 atoms, 336 k-points, 1,680-point k-mesh for the density of states): 76 s on 16 vCPUs (AMD EPYC)."]}}